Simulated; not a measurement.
{"subject": "A step of wet etching: the Ge–Ge bond of Ge(GeH₃)₃–GeH₃, attacked in water by peracetic acid with HF, as an oxidant, with 3 further water molecules", "context": "The cluster is a free molecule that stands for one site of germanium, with no lattice to hold it. The etchant is met in mixtures of HF, H₂O₂ and acetic acid. Clusters and etchants are crossed systematically, so this needn't be a workable etch, and one step's rate isn't a film's etch rate.", "cluster_smiles": "[GeH3][Ge:1]([GeH3])([GeH3])[GeH3:2]", "etchant_smiles": "[OH:3][O:4]C(C)=O.F", "numbered_atoms": "1 is the centre, 2 leaves it, and 3 or an atom like it attacks, and parts from 4. Protons on N, O, S and halogens are free to move, so the names are of the starting forms.", "total_charge": 0, "method": {"search": "A learned potential (OrbMol-v2), with a correction for the solvent that we fitted to DFT, searched at random for the complexes, intermediates and saddles, with protons passing directly or by way of the other molecules. It kept only paths on which the named etchant breaks the named bond, though a water may bind the centre too, and which leave the cluster's other bonds whole. So an attack by another of the molecules, on another bond or on a capping group may be faster. Most of that search ran on a quicker network that we taught to copy the potential, which then refined the lowest. A further search sought only a 1,2-shift, in which the oxidant's O binds one end of the bond, and the other end moves on to it as the oxidant splits. All structures are closed shells, so no path by way of radicals, or of the solid's own electrons and holes, was searched.", "structures_and_vibrations": "B3LYP-D4 in PySCF, in a C-PCM continuum of water with SMD's radii (but at least 2 Å for metals), then converged the lowest candidates, followed each saddle downhill to both its ends by relaxations in short steps, and gave the vibrations, by differences of its forces. Its basis is def2-SVP on H to F, and def2-TZVP on heavier atoms without the main groups' f functions, with diffuse functions on N, chalcogens and halogens. Every structure, vibration and energy here is from DFT or beyond. ", "energies": "Final energies are single points by PySCF, in the def2-TZVPD basis with density fitting, in SMD's continuum of water at 25 °C, with SMD18's radii for Br and I and at least 2 Å for each metal. Elements past Kr have def2's scalar-relativistic core potentials, and there is no other relativity, no spin–orbit coupling and no counterpoise correction. The second continuum is C-PCM, with 1.2 times the van der Waals radii (1.32 Å for H, and at least 2.4 Å for metals) and no surface tensions. The values in a vacuum are on the same structures. There most ions with two or more negative charges don't bind their last electrons, which only the basis holds in.", "charges_and_bond_orders": "Charges, Wiberg's bond orders (both in intrinsic atomic orbitals) and frontier levels are ωB97M-V's in SMD. Atoms are numbered by their lines in that point's own structure, and angles are in degrees.", "free_energies": "A free energy adds to each method's energy the zero-point and thermal terms of a rigid rotor and harmonic oscillator, with Grimme's free-rotor entropy for soft modes, at 1 mol/L. Each state is the lowest arrangement that was found for it, with no symmetry number or entropy of conformers, so values are for one bond. Changes of conformer and of hydrogen bonds, the moves of protons away from an intermediate's centre or within the reactants' and products' complexes, and a metal's uptake of water are all taken to be fast.", "barriers_and_rates": "The barrier is the largest rise in free energy along the path, from the separate reactants, their complex, or any intermediate that is reached before that rise's top. B3LYP-D4, with estimated thermal terms, judges which minima off the path are so reached. But where such a minimum seemed deep enough to raise the barrier, and its way in lay within about 30 kJ/mol of that top, ωB97M-V at 25 °C settles it for all methods. Every method's barrier is along the path that is lowest by ωB97M-V, which needn't be its own lowest. Rates are Eyring's, with no tunnelling or recrossing. The continuum is that of pure water at 25 °C at every temperature, which is a rough stand-in for a hot or concentrated bath, and its own entropy is counted in the energy. Bringing molecules together costs a gas's entropy here, so a barrier from the separate reactants probably grows too fast with temperature, by roughly 15 kJ/mol in 100 K, and these rates give no reliable activation energy."}, "known_errors": "These calculations missed their check against measurements, in every method. On 31 measured rates of molecules in water, ωB97M-V's barriers are 13 kJ/mol (17%) off on average, which is over a hundredfold in rate. It orders 49 of 53 clearly different pairs of molecules' rates rightly, but its differences are about as far off as the measured ones are large. Against 19 etch rates of Si, Ge and their compounds, each taken as one site's barrier, it's 27 kJ/mol (30%) off, and orders only 16 of 21 clear pairs rightly, so it doesn't predict selectivities. Its 22 activation energies are 30 kJ/mol (51%) too low on average. No molecule tested an oxidation, fluoride's attack on Si, or any bond of Si or Ge but Si–O, and nothing tested HfO₂, ZrO₂, a low-k film or any III–V compound but AlN. For bonds of Ge, ωB97M-V rightly makes SiGe slower than Si in TMAH, but with a barrier 40 kJ/mol (46%) too high. That of Ge in H₂O₂ is 57 (83%) too high, which wrongly makes it slower than Si there, though it really etches far faster. In our oxidations by peroxides, ωB97M-V is on average 14 kJ/mol (about 12% of the barrier) above CCSD(T) at 100 highest saddles whose O–O is over 1.7 Å, by up to 49, but on average level with it at 292 shorter ones. So a barrier with a long O–O is probably too high, and its choice between two mechanisms with unlike O–O lengths is unreliable. The products' complex is the lowest oxidised form that was found, which may lie further steps beyond the last saddle. In our own tests, three new searches in place of the one, with an earlier and less thorough way of following them up, moved 102 barriers by 4 kJ/mol (6%) on average, 13 of them by over 10, and by at most 26. Converging and vibrating the structures again in a triple-zeta basis on every atom moved 21 smaller cases' barriers by 1.2 kJ/mol (1.4%) on average, and by at most 4. The forces leave out the grid's response. Adding it, on a finer grid, moved 34 structures' free energies by 0.3 kJ/mol on average (0.4% of a typical barrier), and by at most 3.", "separate_reactants": {"about": "The zero of every level is the cluster alone at 1 mol/L, and the etchant together with its waters at 1 mol/L, each in the continuum. That leaves out the coming together of C₂H₄O₃ and HF from a dilute bath, whose free energy is +7 kJ/mol by ωB97M-V at 1 mol/L, from three waters round each.", "cluster": {"centre": "Ge2", "centre's_charge": -0.1, "centre's_neighbours": [{"atoms": "Ge2–Ge5", "group": "GeH₃, which leaves", "length_ang": 2.438, "bond_order": 0.98, "charge": 0.29}, {"atoms": "Ge2–Ge1", "group": "GeH₃", "length_ang": 2.438, "bond_order": 0.98, "charge": 0.29, "angle_from_the_leaving_atom": 110}, {"atoms": "Ge2–Ge3", "group": "GeH₃", "length_ang": 2.438, "bond_order": 0.98, "charge": 0.29, "angle_from_the_leaving_atom": 110}, {"atoms": "Ge2–Ge4", "group": "GeH₃", "length_ang": 2.438, "bond_order": 0.98, "charge": 0.29, "angle_from_the_leaving_atom": 109}], "highest_filled_eV": -9.221, "lowest_empty_eV": 1.117}, "etchant_with_its_waters": {"molecules": "C₂H₄O₃ + HF + 3 H₂O", "highest_filled_eV": -11.069}}, "mechanism": "oxidation in one step", "lowest_path_found": [{"point": "the reactants' complex", "molecules": "Ge₅H₁₂ + C₂H₄O₃ + HF + 3 H₂O", "free_energy_at_25_C_kJ_per_mol": {"ωB97M-V": 16.3, "PBE0-D3(BJ)": 14.7, "r²SCAN-D4": 20.6, "LC-ωPBE-D3(BJ)": 11.6, "ωB97M-V in C-PCM": 39.4}, "energy_without_thermal_terms_by_ωB97M-V_kJ_per_mol": -38.4, "centre": "Ge2", "centre's_charge": -0.11, "centre's_neighbours": [{"atoms": "Ge2–Ge5", "group": "GeH₃, which leaves", "length_ang": 2.444, "bond_order": 0.98, "charge": 0.28}, {"atoms": "Ge2–Ge1", "group": "GeH₃", "length_ang": 2.44, "bond_order": 0.98, "charge": 0.28, "angle_from_the_leaving_atom": 106}, {"atoms": "Ge2–Ge3", "group": "GeH₃", "length_ang": 2.441, "bond_order": 0.98, "charge": 0.29, "angle_from_the_leaving_atom": 108}, {"atoms": "Ge2–Ge4", "group": "GeH₃", "length_ang": 2.442, "bond_order": 0.98, "charge": 0.29, "angle_from_the_leaving_atom": 107}]}, {"point": "saddle 1", "what": "Between the two ends of its descents, Ge2–O6 forms, Ge5–O6 forms, Ge2–Ge5 breaks and O6–O7 breaks.", "unstable_mode_per_cm": "511i", "that_mode_mostly_changes": ["O6–O7", "Ge2–O6", "Ge5–O6"], "free_energy_at_25_C_kJ_per_mol": {"ωB97M-V": 151.5, "PBE0-D3(BJ)": 130.7, "r²SCAN-D4": 98.8, "LC-ωPBE-D3(BJ)": 177.0, "ωB97M-V in C-PCM": 162.5}, "energy_without_thermal_terms_by_ωB97M-V_kJ_per_mol": 98.3, "centre": "Ge2", "centre's_charge": -0.04, "centre's_neighbours": [{"atoms": "Ge2–Ge5", "group": "GeH₃(O), which leaves", "length_ang": 2.577, "bond_order": 0.74, "charge": 0.38}, {"atoms": "Ge2–Ge1", "group": "GeH₃", "length_ang": 2.456, "bond_order": 0.95, "charge": 0.3, "angle_from_the_leaving_atom": 96}, {"atoms": "Ge2–Ge3", "group": "GeH₃", "length_ang": 2.438, "bond_order": 0.96, "charge": 0.31, "angle_from_the_leaving_atom": 131}, {"atoms": "Ge2–Ge4", "group": "GeH₃", "length_ang": 2.449, "bond_order": 0.96, "charge": 0.29, "angle_from_the_leaving_atom": 101}, {"atoms": "Ge2–O6", "group": "OH(Ge)(O)", "length_ang": 2.583, "bond_order": 0.18, "charge": -0.41, "hydrogen_bonds_accepted": 0, "angle_from_the_leaving_atom": 55}], "other_changing_bonds": [{"atoms": "Ge5–O6", "length_ang": 2.384, "bond_order": 0.21}, {"atoms": "O6–O7", "length_ang": 1.75, "bond_order": 0.64}]}, {"point": "the products' complex", "molecules": "Ge₅H₁₂O + C₂H₄O₂ + HF + 3 H₂O", "free_energy_at_25_C_kJ_per_mol": {"ωB97M-V": -324.2, "PBE0-D3(BJ)": -312.9, "r²SCAN-D4": -315.5, "LC-ωPBE-D3(BJ)": -327.3, "ωB97M-V in C-PCM": -307.9}, "energy_without_thermal_terms_by_ωB97M-V_kJ_per_mol": -385.1, "centre": "Ge2", "centre's_charge": 0.42, "centre's_neighbours": [{"atoms": "Ge2–Ge5", "group": "GeH₃(O), which leaves", "length_ang": 3.265, "bond_order": 0, "charge": 0.79}, {"atoms": "Ge2–Ge1", "group": "GeH₃", "length_ang": 2.441, "bond_order": 0.97, "charge": 0.28}, {"atoms": "Ge2–Ge3", "group": "GeH₃", "length_ang": 2.45, "bond_order": 0.95, "charge": 0.27}, {"atoms": "Ge2–Ge4", "group": "GeH₃", "length_ang": 2.446, "bond_order": 0.96, "charge": 0.27}, {"atoms": "Ge2–O6", "group": "O(Ge)", "length_ang": 1.858, "bond_order": 0.69, "charge": -0.87, "hydrogen_bonds_accepted": 2}], "imaginary_modes_counted_as_real_per_cm": ["10i"]}], "barrier": {"at_25_C_kJ_per_mol": {"ωB97M-V": 151.5, "PBE0-D3(BJ)": 130.7, "r²SCAN-D4": 98.8, "LC-ωPBE-D3(BJ)": 177.0, "ωB97M-V in C-PCM": 162.5}, "range_over_the_methods_kJ_per_mol": 78.2, "that_range_as_percent_of_ωB97M-V's_barrier": 52, "by_ωB97M-V_it_runs": "from the separate reactants to saddle 1", "its_parts_by_ωB97M-V_kJ_per_mol": {"energy_in_a_vacuum": 144.1, "the_continuum": -45.8, "zero_point_energy": 0.0, "thermal_enthalpy": 4.3, "minus_T_times_entropy": 48.9}, "the_same_rise_by_the_structures'_B3LYP-D4_kJ_per_mol": 115.3}, "rates": [{"celsius": 25, "barrier_by_ωB97M-V_kJ_per_mol": 151.5, "log10_of_the_rate_per_second_with_1_mol_per_L_of_etchant_with_its_parts_together": {"ωB97M-V": -13.8, "PBE0-D3(BJ)": -10.1, "r²SCAN-D4": -4.5, "LC-ωPBE-D3(BJ)": -18.2, "ωB97M-V in C-PCM": -15.7}}, {"celsius": 80, "barrier_by_ωB97M-V_kJ_per_mol": 161.1, "log10_of_the_rate_per_second_with_1_mol_per_L_of_etchant_with_its_parts_together": {"ωB97M-V": -11.0, "PBE0-D3(BJ)": -7.9, "r²SCAN-D4": -3.2, "LC-ωPBE-D3(BJ)": -14.7, "ωB97M-V in C-PCM": -12.6}}], "net_reaction": {"about": "That bond's reaction with the neutral reagent, between separate molecules in the continuum with no explicit water, each at 1 mol/L but for water, which is pure. The path's own products may differ from these, as by taking up water. Against eight measured equilibria, ωB97M-V's net reactions are 28 kJ/mol (109%) too favourable for the four in which HF replaces a borate's OH, and 6 (47%) off on average for the rest.", "smiles": "CC(=O)OO + [GeH3][Ge]([GeH3])([GeH3])[GeH3] >> CC(=O)O + [GeH3][O][Ge]([GeH3])([GeH3])[GeH3]", "free_energy_at_25_C_kJ_per_mol": {"ωB97M-V": -332.3, "PBE0-D3(BJ)": -313.3, "r²SCAN-D4": -316.9, "LC-ωPBE-D3(BJ)": -330.0, "ωB97M-V in C-PCM": -323.9}, "energy_without_thermal_terms_by_ωB97M-V_kJ_per_mol": -335.1}, "starts_in_the_search": 11551, "doubts": ["Some of these results are doubtful; see the notes after them."], "series": ["Ge–GeH₃, with H or GeH₃ on the centre, in which what changes is the number of GeH₃ groups on the centre", "Ge–GeH₃, with OH or GeH₃ on the centre, in which what changes is the number of GeH₃ groups on the centre", "Ge–GeH₃, with F or GeH₃ on the centre, in which what changes is the number of GeH₃ groups on the centre", "Ge–GeH₃, with GeH₃ or OGeH₃ on the centre, in which what changes is the number of OGeH₃ groups on the centre", "Ge(GeH₃)₃–GeH₃ with each etchant"], "structures_ang": {"the separate cluster": ["Ge 1.900 -1.438 0.512", "Ge -0.003 -0.001 0.003", "Ge -2.070 -1.262 0.287", "Ge 0.167 0.778 -2.301", "Ge 0.001 1.920 1.503", "H 1.839 -1.941 1.971", "H 1.923 -2.671 -0.418", "H 3.230 -0.673 0.327", "H -2.196 -1.788 1.734", "H -2.112 -2.474 -0.669", "H -3.300 -0.376 -0.009", "H 0.114 -0.409 -3.287", "H -0.993 1.739 -2.645", "H 1.496 1.531 -2.528", "H 1.305 2.733 1.352", "H -1.187 2.859 1.193", "H -0.115 1.471 2.976"], "the reactants' complex": ["Ge 0.591 0.952 -1.303", "Ge 1.981 -0.772 -0.277", "Ge 2.536 -2.427 -1.983", "Ge 1.128 -1.959 1.678", "Ge 4.051 0.338 0.396", "O -4.074 0.521 -0.203", "O -3.494 -0.592 -0.886", "C -2.412 -1.102 -0.256", "C -1.905 -2.313 -0.975", "O -1.939 -0.629 0.757", "F -2.200 3.741 0.747", "O -3.052 2.546 -1.517", "O -1.694 1.807 2.040", "O 0.955 1.875 2.581", "H 1.432 1.622 -2.414", "H -0.690 0.402 -1.960", "H 0.194 2.044 -0.293", "H 3.511 -3.489 -1.427", "H 3.206 -1.758 -3.203", "H 1.270 -3.160 -2.479", "H 0.501 -1.021 2.729", "H 2.329 -2.670 2.344", "H 0.095 -3.039 1.305", "H 3.763 1.500 1.374", "H 5.008 -0.648 1.102", "H 4.789 0.926 -0.828", "H -0.717 1.799 2.233", "H -0.830 -2.180 -1.161", "H -2.031 -3.182 -0.312", "H -2.438 -2.485 -1.918", "H -3.699 1.303 -0.732", "H -2.687 3.073 -0.770", "H -2.274 2.212 -1.991", "H -1.971 2.882 1.316", "H -1.876 0.984 1.531", "H 1.198 1.039 3.011", "H 1.446 1.861 1.743"], "saddle 1": ["Ge 3.867 1.420 1.415", "Ge 1.825 0.062 1.273", "Ge -0.066 1.595 1.415", "Ge 1.742 -1.566 3.099", "Ge 2.640 -1.428 -0.665", "O 0.544 -0.325 -0.937", "O -0.698 -0.067 -2.143", "C -0.344 0.927 -2.928", "C -1.442 1.290 -3.907", "O 0.727 1.519 -2.869", "F -3.553 2.568 -0.670", "O -3.221 -1.246 1.335", "O -3.277 0.169 -1.021", "O -0.905 -2.239 0.186", "H 5.120 0.522 1.450", "H 3.967 2.371 0.205", "H 3.816 2.266 2.705", "H 0.037 2.415 2.722", "H -1.397 0.825 1.425", "H -0.049 2.567 0.221", "H 1.543 -0.833 4.443", "H 3.052 -2.378 3.163", "H 0.568 -2.550 2.905", "H 1.869 -2.702 -1.039", "H 3.898 -1.881 0.136", "H 3.119 -0.638 -1.891", "H -0.033 -1.034 -0.496", "H -2.083 0.431 -4.143", "H -2.063 2.068 -3.434", "H -0.992 1.702 -4.820", "H -3.305 -0.321 -0.164", "H -3.087 -0.700 2.127", "H -3.942 -1.857 1.557", "H -2.380 0.010 -1.382", "H -3.428 1.579 -0.802", "H -1.713 -1.914 0.645", "H -0.358 -2.626 0.887"], "the products' complex": ["Ge 2.876 -1.708 0.889", "Ge 1.477 -0.110 2.091", "Ge 2.766 1.789 2.947", "Ge 0.061 -1.164 3.786", "Ge -0.905 1.887 1.093", "O 0.319 0.554 0.799", "O -1.424 0.840 -2.899", "C -2.583 0.811 -2.480", "C -3.684 1.644 -3.071", "O -2.966 0.059 -1.473", "F 2.087 -1.237 -2.726", "O 1.033 0.662 -1.768", "O -1.244 -1.433 -0.309", "O 0.114 -2.998 -2.116", "H 3.783 -2.418 1.916", "H 3.768 -0.990 -0.141", "H 2.016 -2.764 0.172", "H 3.091 2.760 1.793", "H 4.089 1.269 3.546", "H 2.002 2.558 4.043", "H 0.945 -1.770 4.895", "H -0.883 -0.123 4.421", "H -0.790 -2.286 3.159", "H -0.280 2.842 2.121", "H -1.111 2.536 -0.280", "H -2.176 1.212 1.628", "H 1.631 -0.391 -2.273", "H -4.545 1.006 -3.320", "H -3.332 2.176 -3.962", "H -4.022 2.371 -2.314", "H 0.880 0.595 -0.784", "H 0.122 0.693 -2.155", "H 0.860 -2.431 -2.413", "H -0.728 -1.984 -0.949", "H -0.601 -0.810 0.105", "H -0.432 -3.126 -2.906", "H -2.213 -0.518 -1.067"]}, "notes_on_the_results": {"doubts": ["The structures' own method gives a barrier 36 kJ/mol lower, so ωB97M-V's own saddle may lie elsewhere."]}, "run_times": ["search by a learned potential (OrbMol-v2) plus a model of solvation, 3 runs (37 atoms): 361 to 926 s each on 32 vCPUs (AMD EPYC).", "convergence of saddles, with the descents to their ends, by B3LYP-D4 in C-PCM water, in PySCF, 2 runs (37 atoms): 3,602 to 3,907 s each on 16 vCPUs (AMD EPYC, Intel Xeon).", "relaxation of the lowest candidates by B3LYP-D4 in C-PCM water, in PySCF, 2 runs (37 atoms): 1,796 to 1,799 s each on 16 vCPUs (AMD EPYC).", "vibrations by B3LYP-D4 in C-PCM water, in PySCF, 6 runs (37 atoms): 1,473 to 2,141 s each on 32 vCPUs (AMD EPYC).", "def2-TZVPD single points in PySCF, in four functionals in SMD water, and in ωB97M-V also in C-PCM and a vacuum, 4 runs (37 atoms): 1,019 to 1,375 s each on 16 vCPUs (AMD EPYC, Intel Xeon).", "search by a learned potential (OrbMol-v2) plus a model of solvation, 4 runs (17 to 20 atoms): 38 to 1,059 s each on 16 vCPUs (AMD EPYC).", "relaxation of the lowest candidates by B3LYP-D4 in C-PCM water, in PySCF, 2 runs (17 to 18 atoms): 110 to 352 s each on 8 vCPUs (AMD EPYC).", "vibrations by B3LYP-D4 in C-PCM water, in PySCF, 4 runs (17 to 20 atoms): 291 to 537 s each on 16 vCPUs (AMD EPYC).", "relaxation of the lowest candidates by B3LYP-D4 in C-PCM water, in PySCF, 4 runs (8 to 20 atoms): 30 to 468 s each on 4 vCPUs (AMD EPYC).", "def2-TZVPD single points in PySCF, in four functionals in SMD water, and in ωB97M-V also in C-PCM and a vacuum, 6 runs (8 to 20 atoms): 44 to 610 s each on 4 vCPUs (AMD EPYC).", "search by a learned potential (OrbMol-v2) plus a model of solvation, 2 runs (8 to 9 atoms): 22 to 279 s each on 4 vCPUs (AMD EPYC).", "vibrations by B3LYP-D4 in C-PCM water, in PySCF, 2 runs (8 to 9 atoms): 50 to 58 s each on 4 vCPUs (AMD EPYC)."]}